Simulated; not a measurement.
{"formula": "MnSn2F6", "space_group": "C2/c", "property": "orbital make-up of the electronic states", "method": {"name": "r²SCAN+U+rVV10 (U = 1.7 eV on Mn), with Löwdin's projections of the states", "program": "our DFT code", "known_error": "In our tests on eleven compounds of Cr to Ni, VASP's U, which acts on other orbitals than our DFT code's, gave the d states 1 to 9 points more of the valence edge, in one made the lowest empty state another band's, and moved the d states' centre up by up to 0.4 eV and the anion's p down by up to 0.6 in the five where those were compared, while another choice of orbitals often changes a share by 10 to 60% of itself."}, "notes": ["Our DFT code projects the states on free atoms' orbitals, made orthogonal by Löwdin's method, and our own script averages over energy, so counts and shares are approximate.", "A shell's centre is the mean energy of the middle 80% of its filled states, over all its element's atoms, and its marks are the means around their 10% and 90% points. Its count includes its share of the bonds, so a formally empty shell has one too.", "What a shell has below the lowest energy that is counted, as in the 2s bands of N, O and F, is left out, so its count can be short.", "Energies are from the valence-band top, and states are counted down to −12 eV, or −17 for Sn 5s. A shell may have gaps between its marks, so its centre is a mean and needn't be a level. Weight in a distant band can pull a mark far out, and the centre too.", "The U lowers the filled states of the shell that it acts on and raises the empty ones, so these figures depend on its size.", "The shares of the highest filled and the lowest empty state are means over any states that are degenerate with them. Those within 0.3 eV can differ, since a flatter band nearby can outweigh that state.", "The rest of the states lies in shells that aren't named, such as most elements' outer s, or in no orbital, as between the atoms. Most metals' empty p shells aren't projected on, so their neighbours' counts and shares take in part of that weight.", "These states are calculated without spin–orbit coupling, which would split Sn 5p.", "The remaining notes are on the crystal's structure and ground state.", "In our tests on five chlorides and bromides, the gap in r²SCAN with a U was up to 1.5 eV too narrow. We have tested no fluoride, whose gap may be several eV too narrow.", "r²SCAN+U+rVV10 can choose the wrong magnetic order, or give one to a crystal that really has none."], "caution": "The crystal's structure or ground state is in some doubt; see the notes after the results.", "values": {"filled_shells": {"Mn 3d": {"electrons_per_atom": 5.1, "centre_eV": -2.03, "lower_mark_eV": -5.2, "upper_mark_eV": -0.5}, "Sn 5s": {"electrons_per_atom": 1.8, "centre_eV": -3.43, "lower_mark_eV": -7.4, "upper_mark_eV": -0.5}, "Sn 5p": {"electrons_per_atom": 0.8, "centre_eV": -3.87, "lower_mark_eV": -5.9, "upper_mark_eV": -0.6}, "F 2p": {"electrons_per_atom": 5.7, "centre_eV": -4.41, "lower_mark_eV": -6.2, "upper_mark_eV": -2.7}}, "shares_within_0.3_eV_of_the_valence_band_top_percent": {"Mn 3d": 45, "F 2p": 34, "Sn 5s": 16, "Sn 5p": 4, "the rest": 1}, "shares_within_0.3_eV_of_the_conduction_band_bottom_percent": {"Sn 5p": 63, "F 2p": 9, "Sn 5s": 2, "Mn 3d": 1, "the rest": 26}, "shares_of_the_highest_filled_state_percent": {"F 2p": 36, "Mn 3d": 36, "Sn 5s": 23, "Sn 5p": 4, "the rest": 1}, "shares_of_the_lowest_empty_state_percent": {"Sn 5p": 60, "F 2p": 10, "Sn 5s": 1, "the rest": 29}, "other_spins_edge_below_the_valence_band_top_eV": 0.38, "other_spins_edge_above_the_conduction_band_bottom_eV": 0.19, "top_and_bottom_have_opposite_spins": false}, "structure": {"cell": {"a": 9.199, "b": 13.204, "c": 5.283, "beta": 100.57}, "sites": [["Mn", "4e", 0, 0.0842, 0.25], ["Sn", "8f", 0.1829, 0.3986, 0.0384], ["F", "8f", 0.1206, 0.4336, 0.6398], ["F", "8f", 0.1267, 0.1794, 0.0767], ["F", "8f", 0.1441, 0.0172, 0.5661]], "relaxed_in": "r²SCAN+U+rVV10 (U = 1.7 eV on Mn)", "starting_structure": "a calculated one from the Alexandria database"}, "ground_state": {"method": "r²SCAN+U+rVV10", "program": "our DFT code", "energy_above_hull_meV_per_atom": 87, "magnetic_order": "ferromagnetic", "kind_of_order_is_decided_in_this_method": false}, "notes_on_the_results": {"notes": ["The remaining notes are on the crystal's structure and ground state.", "The magnetic order is undecided, since the lowest states are too close to rank with confidence.", "The gap depends on the order: in r²SCAN+U+rVV10 and on the same k-points, another state, with opposed spins and no net moment, has a gap that is 0.15 eV wider."]}, "run_times": {"this_property": ["Our DFT code, r²SCAN+U+rVV10 single point with density of states (18 atoms, 80 k-points, 704-point k-mesh for the density of states, spin-polarised): 1.9 min on 16 vCPUs (AMD EPYC)."]}}